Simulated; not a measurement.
{"formula": "Sr4SnBiO", "space_group": "Cmcm", "property": "band gap", "method": {"name": "HSE06, without phonons or spin–orbit coupling", "program": "dft", "known_error": "In our tests HSE06 left no gap in two magnets that are measured to have one of about 1 eV or more."}, "notes": ["The calculation keeps the crystal's symmetry, so it could miss a gap that needs orbitals or charges to order, or atoms to pair."], "caution": "The crystal's structure or ground state is in some doubt; see the notes after the results.", "values": {"band_gap_eV": 0.0, "sizes_of_the_largest_moments_within_atomic_spheres_μB": {"Sn": 0.27}}, "structure": {"cell": {"a": 7.118, "b": 17.226, "c": 7.103}, "sites": [["Sr", "4c", 0, 0.0844, 0.25], ["Sr", "4c", 0, 0.4155, 0.25], ["Sr", "8d", 0.25, 0.25, 0], ["Sn", "4c", 0, 0.887, 0.25], ["Bi", "4c", 0, 0.6122, 0.25], ["O", "4c", 0, 0.2493, 0.25]], "relaxed_in": "r²SCAN+rVV10", "starting_structure": "a calculated one from the Alexandria database"}, "ground_state": {"method": "r²SCAN+rVV10", "program": "dft", "energy_above_hull_meV_per_atom": 97, "band_gap_eV": 0.0, "band_gap_with_spin_orbit_eV": 0.0, "magnetic_order": "antiferromagnetic", "kind_of_order_is_decided_in_this_method": false}, "notes_on_the_results": {"notes": ["The remaining notes are on the crystal's structure and ground state.", "The magnetic order is undecided, since the lowest states are too close to rank with confidence. Only some starts reach its moments, and DFT often gives such a metal moments that the real one lacks, so this one's may not be real.", "Spin–orbit coupling takes the ground state's largest spin moment from 0.19 to 0.12 μB."]}, "run_times": {"this_property": ["HSE06 single point with band energies (28 atoms, 12 k-points, bands at 6 k-points, spin-polarised): 93 s on 32 vCPUs (Intel Xeon)."]}}